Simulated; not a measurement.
{"formula": "Ta2Ru3Pt2", "space_group": "C2/m", "property": "Bader charges", "method": {"name": "r²SCAN, with Bader's analysis of the density", "program": "our DFT code", "known_error": "In our tests on over 100 crystals, our DFT code's and VASP's mean charges of an element differed by 0.01 e in the median, and by about 0.3 e at most, in perchlorates, where our DFT code's match a calculation with all the electrons."}, "notes": ["Sites are numbered by element in the order of the structure's list, and are given only where an element's atoms differ by 0.05 e or more.", "A Bader charge is not an oxidation state: in a salt it's usually smaller, and in an alloy it also counts how the atoms share the space.", "Our own script averages the atoms' charges, and gives any maximum of the density on a bond between two like atoms of a non-metal or metalloid to those atoms.", "Electrons between the atoms, as in an electride, count as an atom's unless the density has a maximum there.", "The values leave out spin–orbit coupling."], "structure": {"cell": {"a": 8.784, "b": 3.914, "c": 6.213, "beta": 98.64}, "sites": [["Ta", "4i", 0.4217, 0, 0.2671], ["Ru", "2a", 0, 0, 0], ["Ru", "4i", 0.2889, 0, 0.8637], ["Pt", "4i", 0.1425, 0, 0.4263]], "relaxed_in": "r²SCAN", "starting_structure": "a calculated one from the Alexandria database"}, "values": {"mean_charges_e": {"Ta": 1.49, "Ru": -0.36, "Pt": -0.96}, "charges_of_unlike_sites_e": {"Ru1": -0.3, "Ru2": -0.38}, "mean_basin_volumes_Å3": {"Ta": 12.4, "Ru": 15.0, "Pt": 17.9}}, "ground_state": {"method": "r²SCAN", "program": "our DFT code", "energy_above_hull_meV_per_atom": 101, "magnetic_order": "none"}, "run_times": {"this_property": ["Our DFT code, r²SCAN single point with Bader charges (7 atoms, 864 k-points): 14 s on 16 vCPUs (AMD EPYC)."]}}